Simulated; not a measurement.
{"formula": "Ca2PdSn8", "space_group": "P4/mmm", "property": "Mössbauer parameters", "of": {"nucleus": "119Sn"}, "method": {"name": "r²SCAN", "program": "dft", "known_error": "In our tests its isomer shifts missed 27 measured ones by 0.12 mm/s on average, and its splittings were typically a quarter off, and too large for tin(II)."}, "notes": ["The parameters are for atoms at rest. Velocities are for the γ ray of 23.87 keV. The splitting has the sign of eQVzz, for the excited level's tabulated quadrupole moment Q of −132 mb (Stone, IAEA, INDC(NDS)-0833, 2021). A site's number counts its element's sites in the structure's order.", "The isomer shift is against CaSnO₃ or SnO₂, from the density at the nucleus by a straight line that is fitted to the measured shifts of 27 sites. How well it ranks similar crystals hasn't been tested.", "Spin–orbit coupling is left out, which can move the gradients at and beside Sn. In our tests it moved some heavy elements' by next to nothing, and Bi's in Bi₂Se₃ by over half.", "The remaining notes are on the crystal's structure and ground state.", "r²SCAN puts grey tin, the reference for Sn, about 0.1 eV per atom too far below white tin, the metal (against the real difference in Mehl et al., arXiv:2010.07168). So a metal's formation energy can be about 0.1 eV too high for each Sn atom, as our fit to measured intermetallics also finds, with a wide scatter. That changes its energy above the hull only where elemental Sn is a competing phase."], "values": {"sites": {"Sn1": {"isomer_shift_mm_per_s": 2.57, "quadrupole_splitting_mm_per_s": -1.09, "Vzz_1e21_V_per_m2": 13.1, "asymmetry": 0.2, "Vzz_axis": "at right angles to c"}, "Sn2": {"isomer_shift_mm_per_s": 2.64, "quadrupole_splitting_mm_per_s": -1.13, "Vzz_1e21_V_per_m2": 13.6, "asymmetry": 0, "Vzz_axis": "along c"}, "Sn3": {"isomer_shift_mm_per_s": 2.49, "quadrupole_splitting_mm_per_s": -0.92, "Vzz_1e21_V_per_m2": 11.1, "asymmetry": 0.08, "Vzz_axis": "at right angles to c"}}, "mean_isomer_shift_mm_per_s": 2.55}, "structure": {"cell": {"a": 4.757, "c": 12.482}, "sites": [["Ca", "2g", 0, 0, 0.3123], ["Pd", "1a", 0, 0, 0], ["Sn", "2e", 0, 0.5, 0.5], ["Sn", "2h", 0.5, 0.5, 0.3093], ["Sn", "4i", 0, 0.5, 0.124]], "relaxed_in": "r²SCAN", "starting_structure": "a calculated one from the Alexandria database"}, "ground_state": {"method": "r²SCAN", "program": "dft", "energy_above_hull_meV_per_atom": 87, "magnetic_order": "none"}, "notes_on_the_results": {"notes": ["By Löwdin's projections, Sn1's valence shell holds 1.58 s and 2.57 p electrons, of which the p orbital along the axis of Vzz holds 0.73 electrons, and the two across it 0.92 each on average; Sn2's valence shell holds 1.59 s and 2.54 p electrons, of which the p orbital along the axis of Vzz holds 0.71 electrons, and the two across it 0.91 each on average; Sn3's valence shell holds 1.56 s and 2.52 p electrons, of which the p orbital along the axis of Vzz holds 0.75 electrons, and the two across it 0.89 each on average. These counts move charge from anions to cations, so they compare only between sites with like neighbours, and to about 0.03 electron. In our tests an imbalance of under 0.2 electron followed the gradient poorly. In a few test crystals an s electron was worth about +3.6 mm/s of shift, and a p electron −0.4."]}, "run_times": {"this_property": ["r²SCAN single point with electric field gradients (11 atoms, 726 k-points): 11 s on 16 vCPUs (AMD EPYC).", "r²SCAN single point with electric field gradients (11 atoms, 324 k-points): 20 s on 4 vCPUs (AMD EPYC).", "r²SCAN single point (11 atoms, 324 k-points): 30 s on 4 vCPUs (AMD EPYC).", "Together these used 6.3 vCPU-minutes."]}}